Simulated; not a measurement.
{"material": "amorphous Al₆₈La₃₂ oxide", "family": "optical oxide films and glasses", "design": {"base": "Al", "second": "La", "second_percent": 32, "third": null, "third_percent": 0, "fourth": null, "fourth_percent": 0}, "nominal_atomic_percent": {"Al": 27.2, "La": 12.8, "O": 60.0}, "method": "One cell of this glass, which learned potentials quenched from the melt and DFT then relaxed. One cell's values scatter about the glass's. Springs kept the hot anions from pairing. So fast a quench leaves more disorder than a real glass has, and the composition may really crystallise or unmix. VASP then calculated the cells in r²SCAN+rVV10 at one k-point, without spin. A cell counts as relaxed if no force is over 0.15 eV/Å. A learned potential proposes how the ions follow a strain or a field, and directions in which it slides are pinned. That can leave one cell's modulus a fifth too high. The moduli are Voigt's averages, an upper bound. Neighbours are counted within 1.32 times the cation's usual distance to its three nearest anions, and their means are over the cations. The mean bond length averages each kind of bond's median. The formation energy is from the elements' crystals and molecules, whose runs had their own cutoff and k-meshes, with no correction. The electrons' responses are plain r²SCAN's. The spectrum is of independent electrons on a finer mesh, with the empty bands raised by HSE06's shift. Tauc's line is fitted where α is 30,000 to 200,000 per cm, and no gap is given where it ends well below the cells' lowest transitions. The index is at 633 nm, from ε∞ in a finite field, with that spectrum's dispersion.", "check_against_measurements": {"summary": "Against measurements on dense films and bulk glasses of oxides and oxynitrides, this method's mean error, and its root-mean-square error in a change, were: density 1% low and 5% (45 cases); Young's modulus 18% low and 21% (29 cases); index 1% high and 3% (34 cases); dielectric constant κ 3% low and 37% (76 cases); Tauc gap 13% low and 23% (31 cases, and 1 with no value). Over amorphous materials of all sorts, they were 1% high and 2% for 50 bond lengths, and 1% high and 13% for 53 coordination numbers. No formation energy or thermal conductivity was compared.", "properties": {"density": {"bar": "met", "least_change_taken_as_resolved": "12%"}, "Young's modulus": {"bar": "missed, with an error in a change of 21% (23% among films), against a bar of 11% and 64% for predicting no change", "least_change_taken_as_resolved": "26%"}, "refractive index": {"bar": "missed, with an error in a change of 4.1% among films, against a bar of 3.5% and 19% for predicting no change", "least_change_taken_as_resolved": "7%"}, "dielectric constant κ": {"bar": "missed, with an error in a change of 37% (45% among films), against a bar of 15% and 90% for predicting no change", "least_change_taken_as_resolved": "57%"}, "Tauc gap": {"bar": "missed, with an error in a change of 23%, against a bar of 9% and 39% for predicting no change", "least_change_taken_as_resolved": "26%"}, "mean bond length": {"bar": "missed, with an error in a change of 2.7% among films, against a bar of 2% and 22% for predicting no change", "least_change_taken_as_resolved": "4%"}, "mean coordination number": {"bar": "missed, with an error in a change of 13% (15% among films), against a bar of 10% and 69% for predicting no change", "least_change_taken_as_resolved": "17%"}}}, "atoms_in_the_cell": {"Al": 27, "La": 13, "O": 60}, "density_g_per_cm3": 4.49, "youngs_modulus_gpa": 109.447, "mean_coordination": 5.275, "mean_bond_length_angstrom": 2.114, "formation_energy_ev_per_atom": -3.413, "static_dielectric_constant": 15.676, "refractive_index": 1.829, "tauc_gap_ev": 5.801, "bulk_modulus_gpa": 84.839, "shear_modulus_gpa": 42.587, "electronic_dielectric_constant": 3.277, "hse06_gap_between_levels_at_gamma_ev": 5.437, "failures": [], "structure_from_the_learned_potential": {"cubic_cell_side_angstrom": 10.93, "positions_angstrom": {"Al": [[1.179, 1.23, 3.93], [9.186, 1.71, 3.364], [5.89, 1.025, 4.12], [0.401, 9.673, 3.007], [3.634, 3.25, 3.969], [9.36, 8.975, 9.753], [9.824, 0.504, 0.733], [2.917, 5.492, 6.094], [7.555, 7.575, 8.162], [2.991, 10.014, 8.78], [4.575, 4.451, 8.206], [9.473, 5.509, 9.648], [9.115, 3.367, 0.782], [10.073, 10.28, 5.594], [8.306, 8.577, 3.851], [7.487, 4.602, 8.126], [0.236, 6.477, 0.529], [5.903, 9.939, 10.163], [7.021, 3.878, 2.74], [7.073, 1.44, 1.038], [0.977, 0.981, 7.172], [7.009, 9.956, 6.424], [8.795, 5.855, 5.469], [7.47, 3.266, 5.403], [5.489, 9.27, 2.398], [0.008, 7.111, 3.741], [1.0, 9.409, 0.004]], "La": [[3.401, 7.367, 10.223], [0.346, 3.715, 5.884], [3.54, 0.725, 1.243], [0.502, 7.608, 7.578], [8.83, 1.603, 8.568], [5.006, 1.313, 7.324], [7.24, 7.13, 0.728], [5.73, 6.7, 5.23], [3.004, 6.594, 2.598], [2.841, 9.304, 5.156], [4.911, 4.169, 0.43], [1.173, 3.662, 1.844], [1.696, 3.965, 9.335]], "O": [[7.669, 5.971, 6.885], [2.49, 4.286, 4.873], [8.409, 9.649, 5.299], [9.563, 7.652, 0.132], [7.218, 0.234, 7.67], [10.832, 2.489, 3.624], [1.596, 5.306, 7.215], [0.157, 10.308, 1.296], [0.168, 6.148, 9.495], [2.529, 2.149, 3.086], [7.158, 8.799, 2.582], [5.142, 9.076, 0.647], [6.616, 4.413, 4.36], [3.637, 5.304, 9.399], [10.481, 2.171, 0.593], [0.193, 9.224, 9.434], [4.713, 6.426, 0.863], [0.56, 9.277, 5.824], [2.686, 8.395, 8.162], [3.955, 4.423, 2.68], [7.067, 3.085, 7.082], [2.512, 10.198, 10.492], [0.297, 5.989, 2.44], [1.475, 7.869, 0.674], [6.098, 2.428, 2.174], [1.417, 8.189, 3.529], [6.046, 4.318, 9.095], [8.687, 3.285, 2.506], [6.489, 8.325, 6.902], [4.798, 2.23, 4.833], [7.161, 8.722, 9.703], [3.173, 7.001, 5.271], [8.523, 0.727, 1.94], [9.934, 8.503, 3.253], [10.487, 6.389, 5.306], [3.667, 2.975, 8.094], [1.811, 5.382, 0.473], [9.824, 4.902, 0.356], [9.137, 4.11, 8.608], [4.574, 5.272, 6.679], [10.208, 0.422, 6.952], [10.372, 0.125, 3.974], [2.481, 0.198, 7.579], [0.478, 2.447, 8.004], [5.731, 10.719, 5.454], [2.866, 2.682, 0.308], [7.66, 1.725, 4.455], [7.888, 2.517, 10.816], [7.962, 6.936, 4.368], [1.908, 10.643, 3.313], [6.94, 4.993, 1.43], [5.966, 0.584, 0.02], [9.101, 10.719, 10.247], [9.154, 8.287, 8.083], [4.541, 8.245, 3.458], [5.241, 0.022, 2.815], [7.846, 6.194, 9.356], [1.46, 1.548, 5.597], [9.026, 4.105, 5.417], [4.729, 10.238, 8.878]]}}, "structure_relaxed_by_dft": {"cubic_cell_side_angstrom": 10.892, "positions_angstrom": {"Al": [[1.173, 1.228, 3.918], [9.132, 1.691, 3.354], [5.856, 0.97, 4.176], [0.394, 9.638, 2.994], [3.625, 3.231, 3.969], [9.318, 8.948, 9.69], [9.781, 0.515, 0.73], [2.893, 5.452, 6.06], [7.542, 7.516, 8.12], [2.997, 9.96, 8.731], [4.56, 4.436, 8.176], [9.462, 5.515, 9.618], [9.069, 3.384, 0.787], [10.017, 10.238, 5.573], [8.274, 8.547, 3.851], [7.472, 4.575, 8.108], [0.248, 6.469, 0.539], [5.917, 9.912, 10.101], [6.973, 3.888, 2.707], [7.034, 1.458, 1.0], [0.986, 0.946, 7.145], [6.953, 9.891, 6.437], [8.751, 5.811, 5.44], [7.405, 3.243, 5.379], [5.481, 9.257, 2.386], [0.002, 7.082, 3.74], [0.987, 9.398, 10.883]], "La": [[3.379, 7.357, 10.208], [0.315, 3.678, 5.899], [3.543, 0.744, 1.216], [0.523, 7.572, 7.53], [8.815, 1.608, 8.538], [4.978, 1.312, 7.345], [7.237, 7.135, 0.742], [5.693, 6.666, 5.201], [2.994, 6.573, 2.623], [2.862, 9.3, 5.14], [4.885, 4.191, 0.423], [1.148, 3.662, 1.859], [1.681, 3.942, 9.324]], "O": [[7.637, 5.926, 6.857], [2.446, 4.258, 4.84], [8.351, 9.607, 5.301], [9.547, 7.627, 0.116], [7.184, 0.214, 7.665], [10.782, 2.473, 3.616], [1.579, 5.266, 7.185], [0.149, 10.283, 1.29], [0.206, 6.145, 9.474], [2.525, 2.14, 3.071], [7.143, 8.793, 2.582], [5.166, 9.064, 0.637], [6.572, 4.406, 4.336], [3.63, 5.317, 9.348], [10.447, 2.18, 0.616], [0.194, 9.219, 9.373], [4.713, 6.436, 0.889], [0.561, 9.262, 5.803], [2.69, 8.341, 8.12], [3.976, 4.428, 2.717], [7.049, 3.054, 7.069], [2.511, 10.168, 10.44], [0.285, 5.974, 2.43], [1.46, 7.873, 0.69], [6.038, 2.487, 2.065], [1.409, 8.16, 3.528], [6.027, 4.285, 9.066], [8.632, 3.268, 2.508], [6.444, 8.257, 6.9], [4.788, 2.214, 4.845], [7.184, 8.699, 9.651], [3.149, 6.972, 5.26], [8.464, 0.732, 1.919], [9.893, 8.47, 3.247], [10.443, 6.345, 5.296], [3.642, 2.961, 8.101], [1.843, 5.383, 0.497], [9.835, 4.889, 0.354], [9.151, 4.12, 8.552], [4.551, 5.206, 6.624], [10.158, 0.447, 6.902], [10.314, 0.119, 3.954], [2.505, 0.16, 7.505], [0.496, 2.392, 8.018], [5.641, 10.621, 5.476], [2.86, 2.685, 0.304], [7.586, 1.692, 4.436], [7.885, 2.514, 10.748], [7.928, 6.903, 4.346], [1.898, 10.606, 3.307], [6.977, 4.996, 1.385], [5.938, 0.605, 10.865], [9.073, 10.691, 10.2], [9.144, 8.212, 8.029], [4.532, 8.247, 3.462], [5.245, 0.05, 2.808], [7.815, 6.154, 9.325], [1.46, 1.548, 5.583], [8.974, 4.062, 5.379], [4.728, 10.168, 8.829]]}}, "run_times": ["melt and quench on the learned potential PET-MAD-S 1.6 (with VASP's single points, to correct its pressure), 6 runs (100 atoms): 5,394 to 8,168 s each on 4 vCPUs (AMD EPYC).", "r²SCAN+rVV10 relaxation in VASP, 6 runs (100 atoms): 460 to 786 s each on 16 vCPUs (AMD EPYC).", "r²SCAN response to a field in VASP, 4 runs (100 atoms): 2,182 to 2,895 s each on 16 vCPUs (AMD EPYC).", "r²SCAN+rVV10 force constants in VASP, 4 runs (100 atoms): 723 to 911 s each on 16 vCPUs (AMD EPYC).", "r²SCAN+rVV10 elastic constants in VASP, 5 runs (100 atoms): 941 to 4,863 s each on 16 vCPUs (AMD EPYC, Intel Xeon).", "HSE06 levels in VASP, 4 runs (100 atoms): 253 to 362 s each on 16 vCPUs (AMD EPYC).", "r²SCAN optical spectrum in VASP, 4 runs (100 atoms): 766 to 874 s each on 16 vCPUs (AMD EPYC, Intel Xeon).", "r²SCAN+rVV10 elastic constants in VASP, with no result: 1,528 s on 16 vCPUs (AMD EPYC)."]}